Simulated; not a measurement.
{"formula": "CrTeS", "space_group": "F-43m", "property": "band gap", "method": {"name": "HSE06, without phonons or spin–orbit coupling", "program": "dft", "known_error": "In our tests HSE06 left no gap in two magnets that are measured to have one of about 1 eV or more."}, "notes": ["The calculation keeps the crystal's symmetry, so it could miss a gap that needs orbitals or charges to order, or atoms to pair.", "The remaining notes are on the crystal's structure and ground state.", "Without a U, r²SCAN can turn an insulating sulfide or selenide with moments into a metal, as r²SCAN did GaV₄S₈ in our tests, though most such metals had no gap in HSE06 either.", "r²SCAN can give a metal moments that are too large, or that the real one lacks, and can choose the wrong order."], "caution": "The crystal's structure or ground state is in some doubt; see the notes after the results.", "structure": {"cell": {"a": 10.275}, "sites": [["Cr", "16e", 0.1058, 0.1058, 0.1058], ["Te", "16e", 0.3706, 0.3706, 0.3706], ["S", "16e", 0.8807, 0.8807, 0.8807]], "relaxed_in": "r²SCAN", "starting_structure": "a calculated one from the Open Quantum Materials Database"}, "values": {"band_gap_eV": 0.0}, "ground_state": {"method": "r²SCAN", "program": "dft", "energy_above_hull_meV_per_atom": 125, "band_gap_eV": 0.0, "band_gap_with_spin_orbit_eV": 0.0, "magnetic_order": "antiferromagnetic"}, "notes_on_the_results": {"notes": ["The remaining notes are on the crystal's structure and ground state.", "In its magnetic order, a distortion strains the crystal by up to 1.1% and shifts atoms by up to 0.03 Å, which is averaged out in the structure that is given."]}, "run_times": {"this_property": ["HSE06 single point with band energies, 2 runs (24 atoms, 32 k-points, bands at 6 k-points, spin-polarised): 11 to 12 min each on 32 vCPUs (AMD EPYC).", "PBEsol+U single point, 6 runs (24 atoms, 4 k-points, spin-polarised): 10 to 18 s each on 4 vCPUs (AMD EPYC), summing to 78 s.", "PBEsol+U search for the lowest filling of the orbitals (24 atoms, 4 k-points, spin-polarised, light settings): 11 s on 4 vCPUs (AMD EPYC).", "Together these used 12 vCPU-hours."]}}